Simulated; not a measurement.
{"formula": "Na2AgNiBr6", "space_group": "P1", "property": "effective masses", "method": {"name": "r²SCAN+U+rVV10 without spin–orbit coupling or phonons, as the bare bands' conductivity masses, averaged over each edge's carriers at 300 K", "program": "The DFT code and BoltzTraP2 26.3.1", "known_error": "We have no test on magnets, whose masses depend strongly on the functional and the U."}, "notes": ["A carrier's mass is the harmonic mean over directions.", "The distance to the next band is the least at one k-point, among the states within 0.1 eV of the edge.", "The moments are held in their order, which a real crystal may have lost at 300 K. Another order, even of nearly the same energy, can halve or double a heavy mass.", "These masses can depend strongly on the U, and with the same U two codes differed by a quarter in one of our tests. Real carriers in such a crystal may hop as small polarons, which are left out.", "The remaining notes are on the crystal's structure and ground state.", "In our tests on five chlorides and bromides, the gap in r²SCAN with a U was up to 1.5 eV too narrow.", "r²SCAN+U+rVV10 can choose the wrong magnetic order, or give one to a crystal that really has none."], "caution": "Some of these results are doubtful; see the notes after them.", "values": {"electron_mass_mₑ": 1.3, "electron_masses_by_direction_mₑ": {"at 7° from c": 0.71, "at 7° from a": 1.2, "normal to the ac plane": 39}, "electron_density_of_states_mass_mₑ": 2.2, "effective_density_of_conduction_states_at_300_K_per_cm3": 8.3e+19, "distance_to_the_next_conduction_band_of_its_spin_eV": 1.86, "hole_mass_mₑ": 2.8, "hole_masses_by_direction_mₑ": {"at 5° from c": 1.4, "at 5° from a": 4.0, "at 5° from the normal to the ac plane": 8.0}, "hole_density_of_states_mass_mₑ": 4.0, "effective_density_of_valence_states_at_300_K_per_cm3": 2e+20, "distance_to_the_next_valence_band_of_its_spin_eV": 0.01}, "structure": {"cell": {"a": 6.886, "b": 7.003, "c": 7.169, "alpha": 61.77, "beta": 89.78, "gamma": 62.52}, "sites": [["Na", "1a", 0, 0, 0], ["Na", "1a", 0.4872, 0.0208, 0.4845], ["Ag", "1a", 0.2886, 0.4259, 0.8907], ["Ni", "1a", 0.795, 0.4161, 0.3974], ["Br", "1a", 0.0447, 0.2936, 0.1564], ["Br", "1a", 0.1578, 0.293, 0.6515], ["Br", "1a", 0.432, 0.5274, 0.155], ["Br", "1a", 0.565, 0.5178, 0.6584], ["Br", "1a", 0.68, 0.8673, 0.1754], ["Br", "1a", 0.9078, 0.9615, 0.6245]], "relaxed_in": "r²SCAN+U+rVV10 (U = 2.4 eV on Ni)", "starting_structure": "a calculated one from the Alexandria database"}, "ground_state": {"method": "r²SCAN+U+rVV10", "program": "dft", "energy_above_hull_meV_per_atom": 71, "magnetic_order": "antiferromagnetic"}, "notes_on_the_results": {"notes": ["The gap of these bands, 0.28 eV, is well under HSE06's, 0.82, but HSE06 can overstate the gaps of such compounds, so either may be the nearer.", "The real crystal may be a metal, without these band edges.", "The magnetic cell is twice as large as the crystal's primitive cell. That folds the bands, so the next band can be the same one, brought from another wavevector.", "The remaining notes are on the crystal's structure and ground state.", "The crystal's relaxation began in space group R3 with 10 atoms in the primitive cell, and didn't keep that symmetry.", "Against the structure on which the magnetic orders were first compared, the lowest one's relaxation strains the crystal by up to 5.0% and shifts atoms by up to 0.14 Å."]}, "run_times": {"this_property": ["r²SCAN+U+rVV10 single point with band energies, 5 runs (20 atoms, 90 k-points, spin-polarised): from 90 s (bands at 56 k-points) to 6.3 min (bands at 320 k-points) on 16 vCPUs (Intel Xeon), summing to 16 min.", "BoltzTraP2, band interpolation and Boltzmann transport (20 atoms, 12 bands, 577 irreducible k-points): 7 s on 4 vCPUs (AMD EPYC).", "Together these used 4.4 vCPU-hours."]}}